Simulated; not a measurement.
{"formula": "SbSI", "space_group": "Pnma", "property": "the electronic and static permittivities, Born charges and optical vibrations at Γ", "method": {"name": "a repeat of the dielectric response, starting from the crystal as relaxed in r²SCAN+rVV10", "program": "VASP 6.6.1", "run_in": "r²SCAN+rVV10", "the_first_calculation_was_run_in": "r²SCAN+rVV10", "as_run": ["VASP calculated the response to a field from finite fields, and the vibrations at Γ from displacements in r²SCAN+rVV10, for the crystal as our DFT code relaxed it."], "by_quantity": ["birefringence: r²SCAN+rVV10, of the electrons alone, at long wavelengths; in size", "refractive index: r²SCAN+rVV10, of the electrons alone, at long wavelengths"], "the_first_calculation_in_general": "Perturbation theory gives the electronic permittivity and, except in most magnets, the Born charges. Where it can't take the ground state's functional, another stands in. Harmonic vibrations give the ions' part. Against measurements, r²SCAN's electronic permittivity was typically 5% off (HSE06's 2%), at worst 31% high or 66% low, and the top frequency 3%. Across 120 crystals, r²SCAN's static permittivity was typically 4% off below 20, and 21% above. Our DFT code gives the electrons' response and force constants. A repeat uses VASP. Our own scripts take slopes where runs give only forces or Berry phases, impose symmetry and sum rules, find the modes, and apply Gonze and Lee's formulas.", "caveats": ["VASP's response to a field is on a fixed k-mesh, and unlike our DFT code's has no test of its own error."]}, "notes": ["VASP calculated the response to a field from finite fields, and the vibrations at Γ from displacements in r²SCAN+rVV10, for the crystal as our DFT code relaxed it.", "VASP's response to a field is on a fixed k-mesh, and unlike our DFT code's has no test of its own error. We set its finite fields up to 2.5 times as strong as those from which VASP warns of tunnelling."], "values": {"electronic_permittivity": 9.09, "static_permittivity": 108.6, "refractive_index": 3.015, "birefringence": 0.94, "lowest_optical_vibration_at_Γ_in_cm⁻¹": 26, "highest_vibration_at_Γ_without_the_longitudinal_shift_in_cm⁻¹": 324, "highest_vibration_at_Γ_with_the_longitudinal_shift_in_cm⁻¹": 330}, "structure": {"cell": {"a": 8.633, "b": 4.087, "c": 10.227}, "sites": [["Sb", "4c", 0.1176, 0.25, 0.1238], ["S", "4c", 0.346, 0.25, 0.4548], ["I", "4c", 0.0088, 0.25, 0.6731]], "relaxed_in": "r²SCAN+rVV10", "starting_structure": "a measured one from the Crystallography Open Database"}, "notes_on_the_results": {"notes": ["Electronic permittivity ε∞, with the ions held: 6.44 along a, 12.10 along b and 8.73 along c, with a mean of 9.09. Well below the gap and above the vibrations, the mean gives a refractive index of 3.015, and the birefringence is 0.940.", "Born charges in e, as means over directions: Sb +4.27 (principal values +1.96, +3.91 and +6.94), S −2.22 (principal values −3.87, −2.06 and −0.71), I −2.06 (principal values −3.06, −2.48 and −0.63).", "Static permittivity, with the ions free and the cell held: 8.54 along a, 300 along b and 17.5 along c, with a mean of 109. Of the 99.5 that the ions add to the mean, 93.4 comes from the vibration at 32 cm⁻¹ (kinetic energy 55% Sb and 44% I). The lowest vibration that adds 0.1 or more is at 28 cm⁻¹ (51% I, 39% Sb and 10% S), and adds 0.21. The polar vibrations' mean frequency, weighted by what each adds and taken over inverse squares, is 33 cm⁻¹.", "Optical vibrations at Γ, without the longitudinal shift, run from 26 to 324 cm⁻¹, and number 33. The lowest one's kinetic energy is 89% Sb, and the highest one's 90% S. With the field that a long polar wave brings, the highest frequency in any direction is 330 cm⁻¹, and that vibration's kinetic energy is 79% S and 21% Sb."]}, "run_times": {"this_calculation": ["VASP, r²SCAN+rVV10 finite-field permittivity and Born charges with their ground state (12 atoms, 84 k-points): 98 min on 16 vCPUs (AMD EPYC).", "VASP, r²SCAN+rVV10 forces in one displaced cell for Γ phonons, 12 runs (12 atoms, 40 k-points): 2.4 to 16 min each on 16 vCPUs, summing to 56 min.", "Together these used 41 vCPU-hours."]}}